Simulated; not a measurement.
{"formula": "HfTaAs", "space_group": "Pnma", "property": "Bader charges", "method": {"name": "r²SCAN, with Bader's analysis of the density", "program": "our DFT code", "known_error": "In our tests on over 100 crystals, our DFT code's and VASP's mean charges of an element differed by 0.01 e in the median, and by about 0.3 e at most, in perchlorates, where our DFT code's match a calculation with all the electrons."}, "notes": ["A Bader charge is not an oxidation state: in a salt it's usually smaller, and in an alloy it also counts how the atoms share the space.", "Our own script averages the atoms' charges, and gives any maximum of the density on a bond between two like atoms of a non-metal or metalloid to those atoms.", "Electrons between the atoms, as in an electride, count as an atom's unless the density has a maximum there.", "The values leave out spin–orbit coupling."], "structure": {"cell": {"a": 7.027, "b": 3.569, "c": 8.513}, "sites": [["Hf", "4c", 0.0379, 0.25, 0.165], ["Ta", "4c", 0.1378, 0.25, 0.5599], ["As", "4c", 0.2585, 0.25, 0.8546]], "relaxed_in": "r²SCAN", "starting_structure": "a calculated one from the Open Quantum Materials Database"}, "values": {"mean_charges_e": {"Hf": 1.31, "Ta": 0.33, "As": -1.64}, "mean_basin_volumes_Å3": {"Hf": 15.1, "Ta": 17.7, "As": 20.5}}, "ground_state": {"method": "r²SCAN", "program": "our DFT code", "energy_above_hull_meV_per_atom": 0, "magnetic_order": "none"}, "run_times": {"this_property": ["Our DFT code, r²SCAN single point with Bader charges (12 atoms, 400 k-points): 87 s on 4 vCPUs (AMD EPYC)."]}}